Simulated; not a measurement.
{"formula": "Fe2GaSi", "space_group": "Pm-3m", "property": "magnetocrystalline anisotropy and orbital moments", "method": {"name": "r²SCAN with spin–orbit coupling, by second variation with a local stand-in for r²SCAN's exchange–correlation kernel in the spins' response", "program": "dft", "known_error": "We haven't tested its orbital moments against measurements."}, "notes": ["Orbital moments are means over a site's atoms, within atomic spheres, in second variation, and positive where parallel to the atom's spin.", "The finest k-mesh has 256 points, with 103 empty bands and a smearing of 0.1 eV.", "The remaining notes are on the crystal's structure and ground state.", "r²SCAN puts the magnetic metals Cr, Fe and Co too low in energy beside many of their compounds, so one that has been made can seem unstable, most of all where that element is among its competing phases."], "caution": "The crystal's structure or ground state is in some doubt; see the notes after the results.", "values": {"anisotropy_constant_MJ_per_m3": null, "spin_magnetisation_T": 0.08, "orbital_moments_μB": {"spins along a": {"Fe": 0.009}}}, "structure": {"cell": {"a": 5.581}, "sites": [["Fe", "8g", 0.258, 0.258, 0.258], ["Ga", "1a", 0, 0, 0], ["Ga", "3d", 0.5, 0, 0], ["Si", "1b", 0.5, 0.5, 0.5], ["Si", "3c", 0, 0.5, 0.5]], "relaxed_in": "r²SCAN", "starting_structure": "a calculated one from the Open Quantum Materials Database"}, "ground_state": {"method": "r²SCAN", "program": "dft", "energy_above_hull_meV_per_atom": 150, "magnetic_order": "ferromagnetic", "kind_of_order_is_decided_in_this_method": false}, "notes_on_the_results": {"notes": ["Spin–orbit coupling is added to the collinear state by second variation. In r²SCAN the spin moments within atomic spheres are Fe 0.16 μB.", "The crystal and its order are cubic, so to second order in the coupling no direction is favoured. The fourth-order constant that is left isn't calculated. In a metal it is usually some hundredths of a MJ/m³, but can be much more where an atom has a large orbital moment.", "The remaining notes are on the crystal's structure and ground state.", "The magnetic order is undecided, since the lowest states are too close to rank with confidence. DFT often gives a metal weak moments that the real one lacks, so this one's may not be real."]}, "run_times": {"this_property": ["r²SCAN single point with force-theorem magnetic anisotropy (16 atoms, 256 k-points, spin-polarised): 97 s on 4 vCPUs (AMD EPYC)."]}}